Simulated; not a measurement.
{"formula": "MgFe2O2(BO3)", "space_group": "Pbam", "property": "electric field gradients and quadrupole couplings", "method": {"name": "r²SCAN+U (U = 2.5 eV on Fe)", "program": "dft", "known_error": "In our tests on 74 crystals, none a known magnet or with a U, 83 quadrupole couplings lay typically 10% from the measured ones, but small ones can be far off, and in four salts with nearly degenerate d orbitals Fe's Mössbauer splittings were mostly 1.6 to 3 times too large."}, "notes": ["The gradients are for atoms at rest. Vzz is the tensor's principal value of largest size. A coupling is the size of eQVzz/h, for the isotope's tabulated quadrupole moment Q (Stone, IAEA, INDC(NDS)-0833, 2021). A site's number counts its element's sites in the structure's order.", "The gradients are those of the magnetic state, whose order, uneven filling of the orbitals or slight distortion can give a site a gradient or an asymmetry that the structure's symmetry forbids. Where it makes a site's atoms differ, the largest is given. An NQR line leaves out the hyperfine field of that order, which would split it.", "The remaining notes are on the crystal's structure and ground state.", "In our tests on oxides, the gap in r²SCAN with a U missed measured ones by 0.5 eV on average, and was about as often too wide as too narrow.", "r²SCAN+U can choose the wrong magnetic order, or give one to a crystal that really has none."], "caution": "Some of these results are doubtful; see the notes after them.", "structure": {"cell": {"a": 9.336, "b": 12.322, "c": 3.058}, "sites": [["Mg", "4g", 0.0013, 0.2769, 0], ["Fe", "2a", 0, 0, 0], ["Fe", "2d", 0, 0.5, 0.5], ["Fe", "4h", 0.2435, 0.8886, 0.5], ["B", "4h", 0.2327, 0.1427, 0.5], ["O", "4g", 0.1101, 0.8596, 0], ["O", "4g", 0.1149, 0.4203, 0], ["O", "4h", 0.1198, 0.6479, 0.5], ["O", "4h", 0.1523, 0.2373, 0.5], ["O", "4h", 0.1618, 0.0449, 0.5]], "relaxed_in": "r²SCAN+U (U = 2.5 eV on Fe)", "starting_structure": "a calculated one from the Materials Project"}, "values": {"sites": {"Mg": {"Vzz_1e21_V_per_m2": -1.99, "asymmetry": 0.01, "isotope": "25Mg", "quadrupole_coupling_size_MHz": 9.55, "highest_NQR_line_MHz": 2.87}, "Fe1": {"Vzz_1e21_V_per_m2": 11.8, "asymmetry": 0.01}, "Fe2": {"Vzz_1e21_V_per_m2": 15.1, "asymmetry": 0.58}, "Fe3": {"Vzz_1e21_V_per_m2": -4.65, "asymmetry": 0.94}, "B": {"Vzz_1e21_V_per_m2": 2.71, "asymmetry": 0.05, "Vzz_axis": "along c", "isotope": "11B", "quadrupole_coupling_size_MHz": 2.66, "highest_NQR_line_MHz": 1.33}, "O1": {"Vzz_1e21_V_per_m2": -1.73, "asymmetry": 0.91, "isotope": "17O", "quadrupole_coupling_size_MHz": 1.07, "highest_NQR_line_MHz": 0.288}, "O2": {"Vzz_1e21_V_per_m2": -4.61, "asymmetry": 0.82, "isotope": "17O", "quadrupole_coupling_size_MHz": 2.85, "highest_NQR_line_MHz": 0.777}, "O3": {"Vzz_1e21_V_per_m2": 5.73, "asymmetry": 0.64, "isotope": "17O", "quadrupole_coupling_size_MHz": 3.54, "highest_NQR_line_MHz": 0.995}, "O4": {"Vzz_1e21_V_per_m2": 5.51, "asymmetry": 0.39, "isotope": "17O", "quadrupole_coupling_size_MHz": 3.41, "highest_NQR_line_MHz": 0.995}, "O5": {"Vzz_1e21_V_per_m2": 5.76, "asymmetry": 0.45, "isotope": "17O", "quadrupole_coupling_size_MHz": 3.57, "highest_NQR_line_MHz": 1.03}}}, "ground_state": {"method": "r²SCAN+U", "program": "dft", "energy_above_hull_meV_per_atom": 0, "magnetic_order": "antiferromagnetic"}, "notes_on_the_results": {"notes": ["By Löwdin's projections, B's p orbital along the axis of Vzz holds 0.54 electrons, and the two across it 0.64 each on average. These counts move charge from anions to cations, so they compare only between sites with like neighbours, and to about 0.03 electron. In our tests an imbalance of under 0.2 electron followed the gradient poorly.", "Where the asymmetry is near 1, Vzz's sign and axis say little.", "The remaining notes are on the crystal's structure and ground state.", "In its magnetic order, a distortion shifts atoms by up to 0.02 Å, which is averaged out in the structure that is given.", "The electrons with a U may settle in several states, and this is the lowest that a search found in this cell."]}, "run_times": {"this_property": ["r²SCAN+U single point with electric field gradients (72 atoms, 72 k-points, spin-polarised): 6.4 min on 16 vCPUs (AMD EPYC).", "r²SCAN+U single point (72 atoms, 72 k-points, spin-polarised): 7.7 min on 16 vCPUs (AMD EPYC).", "Together these used 3.8 vCPU-hours."]}}